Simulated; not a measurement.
{"formula": "BaLaAgTeS2", "space_group": "Cmcm", "property": "electronic permittivity and Born charges", "method": {"name": "HSE06 perturbation theory, with the ions held, on the structure from r²SCAN+rVV10", "program": "dft", "known_error": "In our tests of HSE06 on 19 crystals without moments, the electronic permittivity was typically 2% from the measured one, and at worst 35% too low."}, "notes": ["The indices and the reflectance, at normal incidence, hold well below the gap and above the vibrations, and the polarisability is by Clausius and Mossotti's relation. A single permittivity is a mean over directions, and the single index and the reflectance follow from the mean electronic permittivity. The principal indices are listed lowest first, and the birefringence is their spread.", "Tensors have x along a and y in the plane of a and b, and a Born tensor is that of the atom at its site's listed position, with a row for each direction of the field.", "The structure's stability wasn't tested in HSE06.", "The values leave out spin–orbit coupling.", "The remaining notes are on the crystal's structure and ground state.", "r²SCAN+rVV10 puts Cu's and Ag's filled d levels too high, so such a compound's gap is typically 0.6 to 1.1 eV too narrow, and can close."], "caution": "Some of these results are doubtful; see the notes after them.", "values": {"electronic_permittivity": 5.64, "refractive_index": 2.37, "principal_refractive_indices": [2.275, 2.384, 2.459], "birefringence": 0.183, "reflectance_below_the_gap": 0.166, "electronic_polarisability_Å3_per_formula_unit": 26.3, "electronic_permittivity_tensor": [[6.04, 0, 0], [0, 5.18, 0], [0, 0, 5.68]], "born_charges_e": [{"site": "Ag", "mean": 0.48, "tensor": [[0.49, 0, 0], [0, 0.54, 0], [0, 0, 0.43]]}, {"site": "Ba", "mean": 2.87, "tensor": [[2.94, 0, 0], [0, 3.58, 0], [0, 0, 2.08]]}, {"site": "La", "mean": 3.81, "tensor": [[4.61, 0, 0], [0, 2.22, 0.15], [0, -0.29, 4.61]]}, {"site": "Te", "mean": -2.17, "tensor": [[-1.86, 0, 0], [0, -2.1, 0], [0, 0, -2.54]]}, {"site": "S", "mean": -2.5, "tensor": [[-3.09, 0, 0], [0, -2.12, 0.42], [0, 0.57, -2.29]]}]}, "structure": {"cell": {"a": 4.296, "b": 14.664, "c": 11.53}, "sites": [["Ag", "4c", 0, 0.4837, 0.25], ["Ba", "4c", 0, 0.784, 0.25], ["La", "4a", 0, 0, 0], ["Te", "4c", 0, 0.1028, 0.25], ["S", "8f", 0, 0.3785, 0.0751]], "relaxed_in": "r²SCAN+rVV10", "starting_structure": "a calculated one from the Open Quantum Materials Database"}, "ground_state": {"method": "r²SCAN+rVV10", "program": "dft", "energy_above_hull_meV_per_atom": 91, "magnetic_order": "none"}, "notes_on_the_results": {"notes": ["Those differ slightly, which adds to the error of any difference between the runs, and can by itself fail a check.", "The field's k-mesh was a little too coarse. So HSE06's response is corrected by two thirds of the change that r²SCAN shows from that mesh to a converged one, since HSE06's electronic permittivity changed by about that share in our tests. Uncorrected, the mean electronic permittivity is 5.47."]}, "run_times": {"this_property": ["HSE06 single point (12 atoms, 12 k-points): 8 s on 16 vCPUs (AMD EPYC).", "HSE06 DFPT permittivity and Born charges with their ground state (12 atoms, 12 k-points): 11 min on 16 vCPUs (Intel Xeon).", "r²SCAN DFPT permittivity and Born charges with their ground state (12 atoms, 12 k-points): 2.2 min on 4 vCPUs (AMD EPYC).", "r²SCAN DFPT permittivity and Born charges with their ground state (12 atoms, 40 k-points, further k-points of its own for the field's response): 24 s on 16 vCPUs (AMD EPYC).", "Together these used 3.3 vCPU-hours."]}}